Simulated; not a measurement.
{"formula": "La8As3PTe4", "space_group": "R-3m", "property": "optical response and colour of a metal", "method": {"name": "r²SCAN+rVV10", "program": "dft", "known_error": "In our tests on 21 metals, its reflectance near 633 nm missed the measured one by 4 percentage points in the median, but by 19 to 28 in copper, TiN and AuAl₂, and in an earlier test by 38 in VN."}, "notes": ["The spectrum is that of independent particles, without local fields or spin–orbit coupling. The free electrons' damping isn't calculated, but taken as 0.1 eV. The transitions between bands are smeared by 0.1 eV, and their lifetimes, which would smooth peaks and dips, are left out.", "A reflectance is a flat surface's at normal incidence, and the colour is that of its mirror reflection in daylight. They and ε are means over polarisations. The film is free-standing and has that mean ε, and the sunlight is AM1.5G. The sphere is far smaller than the wavelength, and a value for a range is a mean over photon energy.", "r²SCAN+rVV10 misplaces the f levels of La, so the transitions from or to them are unreliable.", "The lowest plasmon is taken as the first energy at which ε₁ rises through zero with an ε₂ under 2, or under 5 if that zero is sharp. The strongest peak of energy loss can lie far higher."], "structure": {"cell": {"a": 8.816, "c": 22.286}, "sites": [["La", "6c", 0, 0, 0.2412], ["La", "18h", 0.1647, 0.8353, 0.5737], ["As", "9d", 0.5, 0, 0.5], ["P", "3b", 0, 0, 0.5], ["Te", "3a", 0, 0, 0], ["Te", "9e", 0.5, 0, 0]], "relaxed_in": "r²SCAN+rVV10", "starting_structure": "a calculated one from the Alexandria database"}, "values": {"unscreened_plasma_energy_of_free_electrons_eV": 3.44, "least_unscreened_plasma_energy_over_polarisations_eV": 2.92, "polarisation_of_plasmon_and_onset": "across c", "lowest_plasmon_eV": 1.4, "interband_onset_eV": null, "width_of_clear_window_above_plasmon_eV": 0.42, "reflectance_percent": {"450 nm": 28, "550 nm": 28, "633 nm": 21, "650 nm": 19}, "permittivity_at_633_nm": {"ε1": 6.9, "ε2": 1.6}, "interband_ε2": {"0.5 eV": 7.5, "0.75 eV": 12, "1 eV": 4.7, "1.25 eV": 2.0, "1.5 eV": 1.1, "2 eV": 1.6, "3 eV": 5.7, "5 eV": 8.6}, "colour_CIELAB": {"L*": 59, "a*": -7, "b*": -3, "C*": 7}, "sunlight_absorbed_by_an_opaque_piece_percent": 64, "daylight_through_a_10_nm_film_percent": 62, "width_of_hyperbolic_range_eV": 0.0, "absorption_of_a_small_sphere_in_water_um2_per_um3": {"400 to 700 nm": 7.6, "700 to 1350 nm": 17}, "mean_interband_ε2_from_800_to_2500_nm": 5.1}, "ground_state": {"method": "r²SCAN+rVV10", "program": "dft", "energy_above_hull_meV_per_atom": 1, "magnetic_order": "none"}, "notes_on_the_results": {"notes": ["The free electrons' plasma energy is 3.44 eV (3.7 across c and 2.9 along c). The plasmon is given for light polarised across c, where the crystal conducts best. With the transitions between bands, the lowest plasmon lies at 1.40 eV, where that polarisation's ε₁ rises through zero and ε₂, with the free electrons' part, is 1.3. By axis, the lowest plasmons are: 1.40 eV across c and none under 8 eV (a zero at 0.60 eV is too damped) along c.", "Up to 8 eV, the mean ε₂ of the transitions between bands has a local peak of 10 at 4.0 eV. For light polarised across c, the ε₂ of the transitions between bands is already over 1 at 0.3 eV, the lowest energy that is looked at, so no onset is given. But it falls under 1 higher up. Counting only energies below 5 eV, it stays there longest from 1.31 eV, and that stretch ends at 1.82 eV. It stays under 1 from the plasmon up to 1.82 eV, which is a clear window of 0.42 eV.", "Between 0.5 and 5 eV, a small sphere of it in water absorbs with its most prominent peak at 1.23 eV, where its cross-section for each volume is 53 μm² per μm³ and ε is −3.2 + 1.9i for the polarisation that absorbs most. The sphere's plasmon needs ε₁ near −3.5 and a small ε₂.", "From 5.86 eV to 6.05 eV, ε₁ is negative for one polarisation and positive for another, and that is the widest of several such stretches. But to count as hyperbolic it has to be larger in size than ε₂ in both, and no such range is 0.05 eV wide. Within that stretch it comes nearest at 5.92 eV, where ε is 0.66 + 8.9i across c and −0.36 + 8.7i along c."]}, "run_times": {"this_property": ["r²SCAN+rVV10 single point with independent-particle optics (16 atoms, 5×5×5 k-mesh, 332 bands, k·p interpolation between the k-points): 94 s on 16 vCPUs (AMD EPYC)."]}}